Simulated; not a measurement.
{"formula": "LiCdAsS4", "space_group": "I-4", "property": "Bader charges", "method": {"name": "r²SCAN+rVV10, with Bader's analysis of the density", "program": "our DFT code", "known_error": "In our tests on over 100 crystals, our DFT code's and VASP's mean charges of an element differed by 0.01 e in the median, and by about 0.3 e at most, in perchlorates, where our DFT code's match a calculation with all the electrons."}, "notes": ["A Bader charge is not an oxidation state: in a salt it's usually smaller, and in an alloy it also counts how the atoms share the space.", "Our own script averages the atoms' charges, and gives any maximum of the density on a bond between two like atoms of a non-metal or metalloid to those atoms.", "The remaining notes are on the crystal's structure and ground state.", "The gap in r²SCAN+rVV10 is typically 20 to 30% too narrow, by our tests."], "structure": {"cell": {"a": 5.996, "c": 9.309}, "sites": [["Li", "2a", 0, 0, 0], ["Cd", "2b", 0, 0, 0.5], ["As", "2c", 0, 0.5, 0.25], ["S", "8g", 0.2144, 0.2687, 0.1348]], "relaxed_in": "r²SCAN+rVV10", "starting_structure": "a calculated one from the Alexandria database"}, "values": {"mean_charges_e": {"Li": 0.88, "Cd": 0.96, "As": 1.22, "S": -0.77}, "mean_basin_volumes_Å3": {"Li": 3.6, "Cd": 19.9, "As": 14.3, "S": 32.4}}, "ground_state": {"method": "r²SCAN+rVV10", "program": "our DFT code", "energy_above_hull_meV_per_atom": 45, "magnetic_order": "none"}, "run_times": {"this_property": ["Our DFT code, r²SCAN+rVV10 single point with Bader charges (7 atoms, 245 k-points): 52 s on 4 vCPUs (Intel Xeon)."]}}